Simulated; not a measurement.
{"series": "Gases through monolayer 1H-MoSe₂ with no defect", "what_changes": "the gas", "about": "These values are gathered from the members' own records, and the series may have further members that aren't given here. A pair of members is compared in the methods that have both. The methods disagree on it if two put it in opposite orders, each by more than any stated margin, and it's otherwise too close to tell if one is within that margin. Signs are counted likewise. A percentage is null where the mean size is within the margin. Agreement between methods doesn't show that they're right.", "quantities": [{"quantity": "the highest saddle on the lowest way through that was found, over the free gas and the empty sheet (negative where it's no barrier to a molecule that comes from the gas), in eV", "methods_and_checks": ["Plane-wave PAW DFT in VASP 6.6.1, on a neutral, free-standing sheet. r²SCAN+rVV10 (in TaS₂ and NbS₂, rev-vdW-DF2) relaxed the minima and paths, which the learned potential PET-MAD-S 1.6 proposed, and the other functionals are single points at its structures. Energies are static, with no zero-point terms. This kind missed four of its five marks against measurements, in r²SCAN+rVV10, one of them only for want of two rates. The barriers out of bilayer silica's cage for Ar, Kr and Xe are 1% under, 11% over and 22% over those that we infer from release temperatures on Ru (Zhong et al., Adv. Funct. Mater. 29, 1806583), so their rise from Ar to Xe is 57% too steep. Ten wells on graphene are 19% deeper in all than values scaled from graphite's, and neon's twice as deep. Three wells' heights are within 4%. Of twelve measured limits on rates through perfect sheets, ten are met, and for two we have no rate. We found no measured barrier for a known vacancy, boundary or hole, so those are unchecked. The search can miss a lower path or minimum. Eight random cases were searched again, harder and from another seed: seven gave the same within 2 meV, and one a top 16% higher. In cells 1.8 times as large, three cases on graphene and h-BN had tops and wells within 7%. The other functionals are at the main one's lattice constant, so part of their spread is strain. In graphene and h-BN, RPBE gains about 0.8 eV for each Å by which the sheet's bonds lengthen in all, which can be most of a low barrier, and rev-vdW-DF2 a third of that. On the chalcogenides that turns the relaxations' noise into up to 0.01 eV, or all of helium's well. "], "members": [{"member": "H₂", "note": "There is no barrier to give, as the learned potential found no way on which the gas came through whole and left the sheet's atoms in their places. DFT didn't test that."}, {"member": "He", "r²SCAN+rVV10": 4.59, "HSE06+D3(BJ)": 4.57, "rev-vdW-DF2": 4.55, "RPBE+D3(0)": 4.7}, {"member": "Ne", "r²SCAN+rVV10": 6.87, "HSE06+D3(BJ)": 7.23, "rev-vdW-DF2": 6.83, "RPBE+D3(0)": 7.28}, {"member": "Ar", "r²SCAN+rVV10": 11.08, "HSE06+D3(BJ)": 11.15, "rev-vdW-DF2": 10.48, "RPBE+D3(0)": 11.21}], "agreement": {"margin": 0.05, "all methods": {"on_each_member's_sign": {"agree": 3, "disagree": 0}, "on_each_pair's_order": {"agree": 3, "disagree": 0}}, "HSE06+D3(BJ) against r²SCAN+rVV10": {"on_each_member's_sign": {"agree": 3, "disagree": 0}, "on_each_pair's_order": {"agree": 3, "disagree": 0}, "mean_difference": 0.137, "mean_absolute_difference_as_percent_of_the_mean_size": 2.0, "mean_absolute_difference_in_changes_between_members_as_percent_of_their_mean_size": 5.9}, "rev-vdW-DF2 against r²SCAN+rVV10": {"on_each_member's_sign": {"agree": 3, "disagree": 0}, "on_each_pair's_order": {"agree": 3, "disagree": 0}, "mean_difference": -0.227, "mean_absolute_difference_as_percent_of_the_mean_size": 3.0, "mean_absolute_difference_in_changes_between_members_as_percent_of_their_mean_size": 8.6}, "RPBE+D3(0) against r²SCAN+rVV10": {"on_each_member's_sign": {"agree": 3, "disagree": 0}, "on_each_pair's_order": {"agree": 3, "disagree": 0}, "mean_difference": 0.217, "mean_absolute_difference_as_percent_of_the_mean_size": 2.9, "mean_absolute_difference_in_changes_between_members_as_percent_of_their_mean_size": 4.6}}}, {"quantity": "the lowest unbonded minimum that was found at the opening before any hump of the way through, from above, over the free gas and the empty sheet (negative where it binds), in eV", "methods_and_checks": ["Plane-wave PAW DFT in VASP 6.6.1, on a neutral, free-standing sheet. r²SCAN+rVV10 (in TaS₂ and NbS₂, rev-vdW-DF2) relaxed the minima and paths, which the learned potential PET-MAD-S 1.6 proposed, and the other functionals are single points at its structures. Energies are static, with no zero-point terms. This kind missed four of its five marks against measurements, in r²SCAN+rVV10, one of them only for want of two rates. The barriers out of bilayer silica's cage for Ar, Kr and Xe are 1% under, 11% over and 22% over those that we infer from release temperatures on Ru (Zhong et al., Adv. Funct. Mater. 29, 1806583), so their rise from Ar to Xe is 57% too steep. Ten wells on graphene are 19% deeper in all than values scaled from graphite's, and neon's twice as deep. Three wells' heights are within 4%. Of twelve measured limits on rates through perfect sheets, ten are met, and for two we have no rate. We found no measured barrier for a known vacancy, boundary or hole, so those are unchecked. The search can miss a lower path or minimum. Eight random cases were searched again, harder and from another seed: seven gave the same within 2 meV, and one a top 16% higher. In cells 1.8 times as large, three cases on graphene and h-BN had tops and wells within 7%. The other functionals are at the main one's lattice constant, so part of their spread is strain. In graphene and h-BN, RPBE gains about 0.8 eV for each Å by which the sheet's bonds lengthen in all, which can be most of a low barrier, and rev-vdW-DF2 a third of that. On the chalcogenides that turns the relaxations' noise into up to 0.01 eV, or all of helium's well. "], "members": [{"member": "H₂", "r²SCAN+rVV10": -0.03, "HSE06+D3(BJ)": -0.059, "rev-vdW-DF2": -0.046, "RPBE+D3(0)": -0.06}, {"member": "He", "r²SCAN+rVV10": -0.009, "HSE06+D3(BJ)": -0.026, "rev-vdW-DF2": -0.012, "RPBE+D3(0)": -0.016}, {"member": "Ne", "r²SCAN+rVV10": -0.051, "HSE06+D3(BJ)": -0.043, "rev-vdW-DF2": -0.034, "RPBE+D3(0)": -0.038}, {"member": "Ar", "r²SCAN+rVV10": -0.089, "HSE06+D3(BJ)": -0.133, "rev-vdW-DF2": -0.085, "RPBE+D3(0)": -0.093}], "agreement": {"margin": 0.02, "all methods": {"on_each_member's_sign": {"agree": 3, "disagree": 0, "too_close_to_tell": 1}, "on_each_pair's_order": {"agree": 4, "disagree": 1, "too_close_to_tell": 1}}, "HSE06+D3(BJ) against r²SCAN+rVV10": {"on_each_member's_sign": {"agree": 3, "disagree": 0, "too_close_to_tell": 1}, "on_each_pair's_order": {"agree": 4, "disagree": 0, "too_close_to_tell": 2}, "mean_difference": -0.0205, "mean_absolute_difference_as_percent_of_the_mean_size": 54.7, "mean_absolute_difference_in_changes_between_members_as_percent_of_their_mean_size": 64.4}, "rev-vdW-DF2 against r²SCAN+rVV10": {"on_each_member's_sign": {"agree": 3, "disagree": 0, "too_close_to_tell": 1}, "on_each_pair's_order": {"agree": 5, "disagree": 0, "too_close_to_tell": 1}, "mean_difference": 0.0005, "mean_absolute_difference_as_percent_of_the_mean_size": 22.3, "mean_absolute_difference_in_changes_between_members_as_percent_of_their_mean_size": 40.6}, "RPBE+D3(0) against r²SCAN+rVV10": {"on_each_member's_sign": {"agree": 3, "disagree": 0, "too_close_to_tell": 1}, "on_each_pair's_order": {"agree": 5, "disagree": 1}, "mean_difference": -0.007, "mean_absolute_difference_as_percent_of_the_mean_size": 30.2, "mean_absolute_difference_in_changes_between_members_as_percent_of_their_mean_size": 50.6}}}]}